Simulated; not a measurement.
{"material": "a (100) superlattice of rutile TiO₂ and SiO₂, with 1 and 3 planes of cations in turn, stress-free", "wanted": "its permittivity, soft modes and gap, as a capacitor's dielectric", "series": ["a (100) superlattice of rutile TiO₂ and another oxide, with 1 and 3 planes of cations in turn, stress-free: that oxide changes", "a (hkl) superlattice of rutile TiO₂ and SiO₂, with 1 and 3 planes of cations in turn, stress-free: the layers' plane changes", "a (100) superlattice of rutile TiO₂ and SiO₂, stress-free: the number of planes of each changes"], "method": "Plane-wave PAW DFT in VASP 6.6.1 (a patched build, r10), at 0 K and without spin, in a neutral periodic cell, Ti₂Si₆O₁₆. It has a cutoff of 600 eV, mostly the GW potentials, a correction for Pulay stress, and 12 k-points, moved a quarter of a step off Γ. The learned potential PET-MAD searched for distortions from 34 shaken starts, and PBEsol relaxed its lowest minimum. Each functional relaxed the atoms and the lattice itself, and went on downhill wherever a vibration at Γ was unstable, alone or with a strain, whose stiffness was taken from the learned potential. So only distortions with this cell's period were tried. Force constants are by central differences: along all 69 directions in PBEsol, and along the soft and polar ones (6 in r²SCAN+rVV10 and 6 in the LDA) in the others, with PBEsol's between the rest. Optical permittivities and Born charges are by perturbation theory, which VASP doesn't have for meta-GGAs. So each permittivity that is labelled r²SCAN+rVV10 has that functional's structure and forces, but PBEsol's optical part and Born charges on that structure. For fields of 1 MV/cm, the atoms are relaxed at fixed strain under the field's forces on their zero-field Born charges, with the symmetry that the field leaves. Gaps are on a finer mesh through Γ. A hybrid's is for the r²SCAN+rVV10 structure, as PBEsol's gap there plus the hybrid's change from it on a coarse mesh. The dielectric-dependent hybrid is PBE0 with its share of exact exchange set to 1 over PBEsol's mean optical permittivity there.", "definitions": "Permittivities are relative and at fixed strain, for one domain with classical ions at 0 K, and have no part from moving walls, hopping defects or carriers. a, b and c are the conventional axes of the ideal rutile structure, as this cell deforms them. Where it shears them, values along a, b and c are along the three perpendicular directions that lie nearest to them. A mean is a third of the trace. A numerical range is for every force constant being 0.1 eV/Å² stiffer or softer, and a permittivity is given as over a value where a direction that carries a dipole is too flat to resolve. The permittivity between two fields is the change in electric displacement over the change in field, each applied to the relaxed cell. An axis's soft mode is the lowest transverse vibration that gives at least a tenth of the ions' permittivity along it, or else the one that gives most. Where several give about a tenth, a slight change in the forces can change which that is. A negative frequency is an imaginary one. A polar distortion is one that allows a polarisation which the ions on their ideal sites wouldn't, and may be only a dopant's off-centring. Shifts are from the nearest ideal sites, less the anions' mean shift. Their polarisation has no part from the electrons, and includes that of the atoms that move around a dopant or vacancy, which isn't ferroelectricity. Space groups hold within 0.012 Å, and coordinations are Hoppe's effective ones. A cell's framework is the bonds of the cations on Ti's sites, up to 1.3 times each one's mean length. The cell counts as its phase while it keeps most of the ideal framework's bonds, gains few others, and keeps roughly its shape, so it may be tilted, distorted, or rebuilt around a dopant.", "known_errors": ["Against measurements, where the first method is judged by marks that were set beforehand. In these checks alone, a cell with any polar distortion counts as having a 1/ε of 0, since none of the measured crystals is ferroelectric.", "1/ε of rutile, anatase, SnO₂ and GeO₂ at room temperature, in r²SCAN+rVV10, PBEsol and the LDA: 7 values are off by a mean 27%, 31% and 21%, or with signs −23%, −31% and −19% (mark 20%). That misses.", "1/ε of rutile, titanates and BaZrO₃ under 50 K, in r²SCAN+rVV10, PBEsol and the LDA: 6 values are off by a mean 32%, 49% and 31%, or with signs −27%, −49% and −2.7% (mark 20%). That misses.", "1/ε between undoped oxides or their axes, in r²SCAN+rVV10, PBEsol and the LDA: 20 changes are off by 23%, 24% and 26% of their mean size (mark 50%); the sign is right in 20, 20 and 20 of 20 (mark 80%). That passes. Scored again afterwards, with each polar cell's own permittivity: 20 changes are off by 24%, 26% and 26% of their mean size; the sign is right in 20, 19 and 20 of 20.", "SrTiO₃'s permittivity between ±1 MV/cm at room temperature, from a fit that is probably extrapolated, and which of two directions in rutile a field lowers more, in r²SCAN+rVV10, PBEsol and the LDA: 1 value is off by 39%, 54% and 17%, or with signs 39%, 54% and 17% (mark 30%); the sign is right in 1, 1 and 1 of 1 (mark 100%). That misses.", "Undoped oxides' soft modes at room temperature, in r²SCAN+rVV10, PBEsol and the LDA: 11 values are off by a mean 17%, 27% and 15%, or with signs −14%, −27% and −9% (mark 15%). That misses.", "Undoped oxides' lattice constants at room temperature, in r²SCAN+rVV10, PBEsol and the LDA: 12 values are off by a mean 0.2%, 0.3% and 1.2%, or with signs −0.2%, −0.3% and −1.2% (mark 0.5%). That passes.", "Undoped oxides' optical permittivity, which for the first method is PBEsol's on its structure, in r²SCAN+rVV10, PBEsol and the LDA: 7 values are off by a mean 15%, 16% and 15%, or with signs 15%, 16% and 15% (mark 10%). That misses.", "Undoped oxides' gaps, mostly optical ones, in HSE06, the dielectric-dependent hybrid, r²SCAN+rVV10, PBEsol and the LDA: 18 values are off by a mean 8%, 6%, 29%, 42% and 40%, or with signs −2.6%, 3.0%, −29%, −42% and −40% (mark 10%); 11 changes are off by 38%, 20%, 38%, 48% and 43% of their mean size (mark 50%); the sign is right in 10, 11, 10, 9 and 10 of 11 (mark 80%). That passes.", "No superlattice has a check against measurements.", "Undoped rutile TiO₂ is much too soft here. Its permittivity in r²SCAN+rVV10 is about 270 along a and 440 along c, against a measured 90 and 167 at room temperature, and 115 and 251 at 4 K (Samara and Peercy). So it probably turns polar too readily with strain or dopants. In PBEsol even the stress-free crystal distorts, by its vibration at (½, ½, ¼), which the real one doesn't.", "A ferroelectric cell's permittivity is that of one frozen domain. So a dopant or strain that makes it more polar can lower it here, and yet raise it at room temperature, by bringing the Curie point nearer. No such permittivity has a check against measurements.", "A finer k-mesh moved a soft mode's force constant by up to 0.1 eV/Å² in rutile, anatase and SrTiO₃, which is about 3% of a permittivity of 100, and 30% of one of 1,000. Equivalent axes can differ by as much. Four cases were repeated whole on finer meshes, which moved their gaps by under 1%.", "In the first 63 repeats in Quantum ESPRESSO, with other potentials, PBEsol's 1/ε differed by a median 3%. Soft crystals differed more: KTaO₃'s permittivity was about 330 here and 2,500 there, and BaO's 109 and 75.", "The learned potential slightly favours polar forms. Of the first 135 cells that were searched again from another seed, two ended lower, by 1 and 4 meV per formula unit. "], "static_permittivity_normal_to_the_layers": {"r²SCAN+rVV10": 15.8, "PBEsol": 16.4, "LDA": 15.4}, "static_permittivity_along_a_b_c": {"r²SCAN+rVV10": [15.8, 17.2, 65.6], "PBEsol": [16.4, 17.9, 160], "LDA": [15.4, 16.7, 95.1]}, "mean_static_permittivity": {"r²SCAN+rVV10": 32.8, "PBEsol": 64.9, "LDA": 42.4}, "principal_static_permittivities": {"r²SCAN+rVV10": [15.3, 17.7, 65.6], "PBEsol": [16.0, 18.4, 160], "LDA": [14.8, 17.2, 95.1]}, "optical_permittivity_along_a_b_c": {"PBEsol on the r²SCAN+rVV10 structure": [4.27, 4.4, 5.23], "PBEsol": [4.28, 4.4, 5.23], "LDA": [4.24, 4.38, 5.21]}, "normal to the layers": {"static_permittivity's_numerical_range": {"r²SCAN+rVV10": [15.7, 15.9], "PBEsol": [16.3, 16.5], "LDA": [15.3, 15.4]}, "permittivity_between_fields_of_±1_MV_per_cm": {"r²SCAN+rVV10": 15.8, "PBEsol": 16.4, "LDA": 15.3}, "polarisation_gained_in_each_field_uC_per_cm2": {"r²SCAN+rVV10": [1.31, 1.31], "PBEsol": [1.36, 1.36], "LDA": [1.27, 1.27]}, "energy_stored_in_each_field_J_per_cm3": {"r²SCAN+rVV10": [0.65, 0.65], "PBEsol": [0.68, 0.68], "LDA": [0.64, 0.64]}}, "soft_mode_along_a_b_c_per_cm": {"r²SCAN+rVV10": [309, 309, 125], "PBEsol": [296, 296, 81], "LDA": [311, 311, 107]}, "its_share_of_the_ions'_permittivity": {"r²SCAN+rVV10": [0.17, 0.41, 0.78], "PBEsol": [0.15, 0.4, 0.92], "LDA": [0.17, 0.38, 0.85]}, "the_cell's_lowest_and_highest_optical_vibration_per_cm": {"PBEsol": [81, 925]}, "gap_eV": {"r²SCAN+rVV10": 1.58, "PBEsol": 1.19, "LDA": 1.16, "HSE06": 2.82, "dielectric-dependent hybrid": 3.25}, "dielectric-dependent_hybrid's_share_of_exact_exchange": 0.216, "space_group": {"r²SCAN+rVV10": "P2/m", "PBEsol": "P2/m", "LDA": "P2/m"}, "a_b_c_A": {"r²SCAN+rVV10": [4.316, 4.276, 2.727], "PBEsol": [4.334, 4.295, 2.732], "LDA": [4.3, 4.261, 2.718]}, "angles_deg": {"r²SCAN+rVV10": [90.0, 90.0, 89.9], "PBEsol": [90.0, 90.0, 89.9], "LDA": [90.0, 90.0, 90.0]}, "volume_per_formula_unit_A3": {"r²SCAN+rVV10": 25.16, "PBEsol": 25.42, "LDA": 24.9}, "mean_polar_shift_of_Ti_along_a_b_c_A": {"r²SCAN+rVV10": [0.0, 0.0, 0.0], "PBEsol": [0.0, 0.0, 0.0], "LDA": [0.0, 0.0, 0.0]}, "what_explains_them_in_r²SCAN+rVV10": {"by_element": {"Ti": {"mean_bond_A": 1.919, "shortest_bond_A": 1.894, "coordination": 5.9, "largest_shift_A": 0.0, "mean_PBEsol_born_charge_along_a_b_c_e": [3.65, 4.4, 7.65]}, "Si": {"mean_bond_A": 1.789, "shortest_bond_A": 1.769, "coordination": 6.0, "largest_shift_A": 0.11, "mean_PBEsol_born_charge_along_a_b_c_e": [4.44, 4.18, 4.12]}, "O": {"largest_shift_A": 0.15, "mean_PBEsol_born_charge_along_a_b_c_e": [-2.12, -2.12, -2.5]}}, "framework's_bonds": {"ideal": 48, "lost": 0, "new": 0}, "valence_edge": {"over_the_mean_potential_at_the_oxygen_cores_eV": 123.36, "elements'_shares": {"O": 0.99}}, "conduction_edge": {"over_the_mean_potential_at_the_oxygen_cores_eV": 124.94, "elements'_shares": {"Ti": 0.81, "O": 0.14, "Si": 0.05}}}, "changes": {"from": "rutile TiO₂, stress-free", "1000 over the mean static permittivity": {"r²SCAN+rVV10": 27.4, "PBEsol": 13.3, "LDA": 19.5, "methods_agree_on_the_sign": "yes"}, "the gap, in eV": {"r²SCAN+rVV10": -0.63, "PBEsol": -0.68, "LDA": -0.68, "HSE06": -0.58, "dielectric-dependent hybrid": 0.25, "methods_agree_on_the_sign": "no"}}, "r²SCAN+rVV10_structure": {"cell_A": [[0.004, 4.276, 0.0], [0.0, 0.0, 5.454], [8.631, 0.008, 0.0]], "fractional_positions": {"Ti": "0.0000 0.0000 0.0000; 0.0000 0.5000 0.0000", "Si": "0.4969 0.2500 0.2626; 0.4969 0.7500 0.2626; 0.0000 0.0000 0.5000; 0.5031 0.2500 0.7374; 0.0000 0.5000 0.5000; 0.5031 0.7500 0.7374", "O": "0.3122 0.0000 0.1696; 0.6941 0.0000 0.3559; 0.7830 0.2500 0.1082; 0.1904 0.2500 0.4059; 0.3122 0.5000 0.1696; 0.6941 0.5000 0.3559; 0.7830 0.7500 0.1082; 0.1904 0.7500 0.4059; 0.3059 0.0000 0.6441; 0.6878 0.0000 0.8304; 0.8096 0.2500 0.5941; 0.2170 0.2500 0.8918; 0.3059 0.5000 0.6441; 0.6878 0.5000 0.8304; 0.8096 0.7500 0.5941; 0.2170 0.7500 0.8918"}}, "run_times": ["a search with the learned potential PET-MAD (24 atoms): 70 s on 16 vCPUs (AMD EPYC).", "PBEsol relaxation in VASP, 2 runs (24 atoms): 72 to 76 s each on 16 vCPUs (AMD EPYC, Intel Xeon).", "PBEsol forces on displaced atoms in VASP, 2 runs (24 atoms): 302 to 439 s each on 16 vCPUs (AMD EPYC, Intel Xeon).", "r²SCAN+rVV10 relaxation in VASP (24 atoms): 430 s on 16 vCPUs (AMD EPYC).", "PBEsol permittivity and Born charges by perturbation theory in VASP, 2 runs (24 atoms): 225 to 416 s each on 16 vCPUs (AMD EPYC, Intel Xeon).", "r²SCAN+rVV10 forces on displaced atoms in VASP, 2 runs (24 atoms): 515 to 655 s each on 16 vCPUs (AMD EPYC).", "r²SCAN+rVV10 relaxation under constant forces in VASP (24 atoms): 292 s on 16 vCPUs (Intel Xeon).", "r²SCAN+rVV10 levels on a fine mesh in VASP (24 atoms): 426 s on 16 vCPUs (AMD EPYC).", "PBEsol relaxation under constant forces in VASP (24 atoms): 92 s on 16 vCPUs (AMD EPYC).", "PBEsol levels on a fine mesh in VASP, 2 runs (24 atoms): 177 to 189 s each on 16 vCPUs (AMD EPYC).", "LDA relaxation in VASP (24 atoms): 105 s on 16 vCPUs (AMD EPYC).", "LDA forces on displaced atoms in VASP (24 atoms): 263 s on 16 vCPUs (AMD EPYC).", "LDA permittivity and Born charges by perturbation theory in VASP (24 atoms): 213 s on 16 vCPUs (AMD EPYC).", "LDA relaxation under constant forces in VASP (24 atoms): 69 s on 16 vCPUs (AMD EPYC).", "LDA levels on a fine mesh in VASP (24 atoms): 249 s on 16 vCPUs (AMD EPYC).", "HSE06 single point in VASP (24 atoms): 443 s on 32 vCPUs (AMD EPYC).", "dielectric-dependent hybrid single point in VASP (24 atoms): 389 s on 32 vCPUs (AMD EPYC)."]}